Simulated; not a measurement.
{"formula": "PbSnCl6", "space_group": "R-3", "property": "orbital make-up of the electronic states", "method": {"name": "r²SCAN+rVV10, with Löwdin's projections of the states", "program": "our DFT code", "known_error": "In our tests on 61 crystals, our DFT code and VASP agreed within 0.05 eV on a centre and 1 point on a share nine times in ten, but another choice of orbitals often changes a share by 10 to 60% of itself, and typically moves a centre by 0.1 eV, or by 0.3 for an early metal's d and 0.7 for a metal's p."}, "notes": ["Our DFT code projects the states on free atoms' orbitals, made orthogonal by Löwdin's method, and our own script averages over energy, so counts and shares are approximate.", "A shell's centre is the mean energy of the middle 80% of its filled states, over all its element's atoms, and its marks are the means around their 10% and 90% points. Its count includes its share of the bonds, so a formally empty shell has one too.", "Energies are from the valence-band top, and states are counted down to −17 eV. A shell may have gaps between its marks, so its centre is a mean and needn't be a level. Weight in a distant band can pull a mark far out, and the centre too.", "The shares of the highest filled and the lowest empty state are means over any states that are degenerate with them. Those within 0.3 eV can differ, since a flatter band nearby can outweigh that state.", "The rest of the states lies in shells that aren't named, such as most elements' outer s, or in no orbital, as between the atoms.", "These states are calculated without spin–orbit coupling, which would split Pb 6p and Sn 5p.", "The remaining notes are on the crystal's structure and ground state.", "Without spin–orbit coupling, the gap in r²SCAN+rVV10 of a halide of Tl or Pb is typically about 10% too narrow."], "values": {"filled_shells": {"Pb 6s": {"electrons_per_atom": 2.0, "centre_eV": -5.84, "lower_mark_eV": -7.5, "upper_mark_eV": -0.4}, "Pb 6p": {"electrons_per_atom": 1.2, "centre_eV": null, "lower_mark_eV": null, "upper_mark_eV": -1.3}, "Sn 5s": {"electrons_per_atom": 1.1, "centre_eV": -8.11, "lower_mark_eV": -14.9, "upper_mark_eV": -5.9}, "Sn 5p": {"electrons_per_atom": 1.8, "centre_eV": null, "lower_mark_eV": null, "upper_mark_eV": -2.9}, "Cl 3p": {"electrons_per_atom": 5.4, "centre_eV": -1.61, "lower_mark_eV": -3.9, "upper_mark_eV": -0.4}}, "shares_within_0.3_eV_of_the_valence_band_top_percent": {"Cl 3p": 86, "Pb 6s": 13, "the rest": 1}, "shares_within_0.3_eV_of_the_conduction_band_bottom_percent": {"Cl 3p": 43, "Sn 5s": 37, "Pb 6p": 11, "the rest": 8}, "shares_of_the_highest_filled_state_percent": {"Cl 3p": 86, "Pb 6s": 12, "the rest": 1}, "shares_of_the_lowest_empty_state_percent": {"Cl 3p": 40, "Sn 5s": 35, "Pb 6p": 17, "the rest": 8}}, "structure": {"cell": {"a": 6.459, "c": 18.052}, "sites": [["Pb", "3a", 0, 0, 0], ["Sn", "3b", 0, 0, 0.5], ["Cl", "18f", 0.004, 0.3768, 0.0893]], "relaxed_in": "r²SCAN+rVV10", "starting_structure": "a calculated one from the Alexandria database"}, "ground_state": {"method": "r²SCAN+rVV10", "program": "our DFT code", "energy_above_hull_meV_per_atom": 11, "magnetic_order": "none"}, "notes_on_the_results": {"notes": ["Part of Pb 6p lies far down, among the s bands, which pull its lower mark down to −14.2 eV, and can pull its centre too, which comes out at −4.18 eV, so neither is given as a value.", "Part of Sn 5p lies far down, among the s bands, which pull its lower mark down to −14.2 eV, and can pull its centre too, which comes out at −7.14 eV, so neither is given as a value."]}, "run_times": {"this_property": ["Our DFT code, r²SCAN+rVV10 single point with density of states (8 atoms, 5×5×5 k-mesh, 11×11×11 k-mesh for the density of states): 20 s on 16 vCPUs (Intel Xeon)."]}}